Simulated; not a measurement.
{"material": "Al0.75Sc0.25N with Y on 16.7% of the cation sites, as a (0001) film at -1% biaxial strain", "series": ["Wurtzites with 8 Y on cation sites, in a cell of 48 formula units, as a film at -1% strain: the host changes", "Al0.75Sc0.25N with 8 X on cation sites, in a cell of 48 formula units, as a film at -1% strain: the element X changes", "Al0.75Sc0.25N with n Y on cation sites, in a cell of 48 formula units, as a film at -1% strain: the number n changes", "Al0.75Sc0.25N with 8 Y on cation sites, in a cell of 48 formula units, as a film: the strain changes"], "method": "Plane-wave PAW DFT in our DFT code, with static nuclei, in a neutral periodic cell of 48 formula units, Al28Sc12Y8N48. Structures were searched with the learned potential PET-MAD, which also proposed the steps, and relaxed on r²SCAN+rVV10's forces at the k-point (¼, ¼, ¼). Values in r²SCAN, PBEsol and LDA are each relaxed again in that functional, on its own lattice, and HSE06's are single points on the r²SCAN+rVV10 structures. Energies, gaps and charges are taken on four k-points that include Γ, after a search for lower electronic states, which also tries spin in the main method, and in the others if the gap is narrow. A gap is between the last filled and the first empty level there, a defect's included. The smooth cutoff is centred at 570 eV, or 510 eV in HSE06. The film is a bulk cell with no surfaces, whose plane is held at this strain from the same composition's stress-free wurtzite phase (positive is tensile). Its height is free. The cations are in one fixed quasi-random arrangement. Coordinations are Hoppe's effective ones, with their weighted bond lengths. The layered structure is the wurtzite's own cell, relaxed with each column's mean buckling held at zero, so it needn't be a minimum. Two cells' levels are lined up by the mean electrostatic potential at their N atoms. There is no vibrational, surface or interface energy.", "known_errors": ["The checks against measurements give mean differences, for r²SCAN+rVV10 unless another method is named. Our marks were set beforehand. A value's is in brackets, and changes between compositions or stresses have to be within 50% of their size, with 80% going the right way.", "The lattice constant a, against AlScN and GaScN films: 0.8% off on 13 values (mark 1%); the changes are 31% off; 9 of 9 go the right way. This met our marks.", "The ratio c/a, against AlScN, AlBN, GaScN and ZnMgO films: 0.9% off on 20 values (mark 1.5%); the changes are 33% off; 12 of 12 go the right way. This met our marks.", "The HSE06 gap, against AlScN, AlBN, AlYN and ZnMgO films: 12% off on 13 values (mark 10%); the changes are 39% off; 7 of 8 go the right way. This missed our marks.", "The dopant's share past which rock salt is lower than wurtzite, against where it first appears in films: 33% off on 4 values (mark 25%). This missed our marks. It's 49% against 35 to 40% in AlScN, 37% against 58% in ZnMgO, and 19% against 30% in AlCrN.", "Other dopants weren't checked, nor the effects of vacancies or strain.", "VASP's r²SCAN+rVV10 differs by 1% on 7 energies (of 339 meV per formula unit on average).", "In undoped crystals, on 33 energies (of 350 meV per formula unit on average), the differences from the RPA are 3% for r²SCAN+rVV10, 5% for r²SCAN, 9% for PBEsol, 6% for LDA and 4% for HSE06.", "A doped cell's stress-free phases are searched twice, the second time harder. So a lower form may remain.", "Another quasi-random arrangement of the dopants changed 36 energies between phases by 5% on average, and 27 meV per formula unit at most."], "energy_over_the_wurtzite_phase_meV_per_formula_unit": {"layered hexagonal (held flat)": {"r²SCAN+rVV10": 294.9, "r²SCAN": 304.4, "PBEsol": 246.5, "LDA": 241.7, "HSE06": 292.4, "methods_agree_on_the_sign": "yes"}}, "lowest_of_these": {"r²SCAN+rVV10": "wurtzite", "r²SCAN": "wurtzite", "PBEsol": "wurtzite", "LDA": "wurtzite", "HSE06": "wurtzite"}, "changes": {"from": "Al0.75Sc0.25N with Y on 16.7% of the cation sites, as a (0001) film at 0% biaxial strain", "the layered hexagonal (held flat) phase's energy over the wurtzite phase's, in meV per formula unit": {"r²SCAN+rVV10": 58.0, "r²SCAN": 58.0, "PBEsol": 54.6, "LDA": 53.8, "HSE06": 59.5, "methods_agree_on_the_sign": "yes"}, "the wurtzite phase's gap, in eV": {"r²SCAN+rVV10": 0.06, "r²SCAN": 0.05, "PBEsol": 0.06, "LDA": 0.08, "HSE06": 0.05, "methods_agree_on_the_sign": "yes"}, "the wurtzite phase's last filled and first empty levels, in eV": {"HSE06": [-0.01, 0.04]}}, "phases": {"wurtzite": {"search": "PET-MAD relaxed 17 starts, of which 17 kept this phase, and r²SCAN+rVV10 refined 1.", "r²SCAN+rVV10": {"a_A": 3.318, "c_A": 5.125, "c_over_a": 1.544, "mean_u": 0.394, "least_and_most_buckling_of_a_column_A": [0.3, 0.7], "volume_per_cation_site_A3": 24.43, "by_element": {"Al": {"coordination": 3.9, "bond_A": 1.91, "bader_charge_e": 2.49}, "Y": {"coordination": 4.0, "bond_A": 2.209, "bader_charge_e": 1.96}, "Sc": {"coordination": 4.0, "bond_A": 2.088, "bader_charge_e": 1.88}, "N": {"coordination": 3.6, "bond_A": 1.965, "bader_charge_e": -2.25}}, "mean_stress_in_the_plane_GPa": -2.5}, "r²SCAN": {"a_A": 3.321, "c_A": 5.143}, "PBEsol": {"a_A": 3.324, "c_A": 5.099}, "LDA": {"a_A": 3.301, "c_A": 5.043}, "gap_eV": {"r²SCAN+rVV10": 3.4, "r²SCAN": 3.43, "PBEsol": 2.94, "LDA": 2.92, "HSE06": 4.22}}, "layered hexagonal (held flat)": {"r²SCAN+rVV10": {"a_A": 3.318, "c_A": 4.687, "c_over_a": 1.413, "mean_u": 0.5, "least_and_most_buckling_of_a_column_A": [0.0, 0.0], "volume_per_cation_site_A3": 22.34, "by_element": {"Al": {"coordination": 3.3, "bond_A": 1.853, "bader_charge_e": 2.5}, "Y": {"coordination": 4.3, "bond_A": 2.186, "bader_charge_e": 1.94}, "Sc": {"coordination": 4.2, "bond_A": 2.055, "bader_charge_e": 1.85}, "N": {"coordination": 3.2, "bond_A": 1.919, "bader_charge_e": -2.24}}, "mean_stress_in_the_plane_GPa": -23.8}, "r²SCAN": {"a_A": 3.321, "c_A": 4.754}, "PBEsol": {"a_A": 3.324, "c_A": 4.624}, "LDA": {"a_A": 3.301, "c_A": 4.556}, "gap_eV": {"r²SCAN+rVV10": 1.68, "r²SCAN": 1.82, "PBEsol": 1.2, "LDA": 1.12, "HSE06": 2.36}, "last_filled_and_first_empty_levels'_shifts_from_the_wurtzite_phase_eV": {"HSE06": [1.11, -0.75]}}}, "r²SCAN+rVV10_structure_of_the_wurtzite_phase": {"cell_A": [[9.954, 0.0, 0.0], [0.0, 11.494, 0.0], [0.0, 0.0, 10.249]], "fractional_positions": {"Al": "0.0020 0.0028 0.0039; 0.1620 0.2462 0.0153; 0.9942 0.1578 0.2481; 0.1674 0.4114 0.2438; 0.9943 0.0020 0.5006; 0.9970 0.1531 0.7545; 0.0021 0.4888 0.0113; 0.1602 0.9253 0.2566; 0.0080 0.5098 0.5033; 0.1609 0.7570 0.5107; 0.9976 0.6752 0.7581; 0.1588 0.9215 0.7482; 0.3426 0.1663 0.2571; 0.5023 0.4064 0.2627; 0.5139 0.2495 0.4966; 0.3343 0.4957 0.0189; 0.4957 0.7547 0.0082; 0.5029 0.9234 0.2519; 0.4927 0.7531 0.4986; 0.4912 0.9179 0.7582; 0.8446 0.2422 0.0031; 0.6682 0.1681 0.2459; 0.8337 0.2418 0.4986; 0.6740 0.1583 0.7589; 0.8333 0.7589 0.0110; 0.8329 0.9313 0.2470; 0.6635 0.4954 0.5020; 0.8453 0.9199 0.7648", "Y": "0.1630 0.2477 0.4809; 0.1708 0.4187 0.7632; 0.0074 0.6690 0.2356; 0.6670 0.0138 0.5093; 0.8449 0.4021 0.7287; 0.6696 0.4935 0.9959; 0.8331 0.7535 0.4924; 0.6649 0.6801 0.7533", "Sc": "0.1652 0.7551 0.9814; 0.3217 0.9981 0.0095; 0.4956 0.2489 0.9990; 0.3337 0.9892 0.4856; 0.3296 0.1588 0.7445; 0.4970 0.4075 0.7316; 0.3323 0.6798 0.2433; 0.3345 0.5099 0.4767; 0.3341 0.6724 0.7424; 0.6681 0.9969 0.9855; 0.8355 0.4011 0.2613; 0.6564 0.6699 0.2420", "N": "0.0028 0.0022 0.1895; 0.1675 0.2417 0.2100; 0.9782 0.1553 0.4311; 0.1547 0.4312 0.4307; 0.9985 0.9985 0.6906; 0.1477 0.2370 0.6975; 0.0026 0.1628 0.9464; 0.1705 0.4135 0.9820; 0.0051 0.4817 0.1928; 0.1771 0.7788 0.1786; 0.0201 0.6642 0.4496; 0.1455 0.9140 0.4431; 0.0076 0.5267 0.6873; 0.1542 0.7606 0.7064; 0.9839 0.6556 0.9573; 0.1514 0.9280 0.9315; 0.3313 0.0043 0.2198; 0.5006 0.2485 0.2019; 0.3617 0.1652 0.4431; 0.5106 0.4078 0.4505; 0.3285 0.9871 0.6958; 0.5188 0.2289 0.6847; 0.3173 0.1694 0.9504; 0.4750 0.4160 0.9359; 0.3392 0.4893 0.2104; 0.4959 0.7704 0.1892; 0.3245 0.6912 0.4517; 0.5059 0.9032 0.4327; 0.3395 0.5064 0.6752; 0.4906 0.7722 0.6810; 0.3455 0.6562 0.9583; 0.4863 0.9065 0.9414; 0.6626 0.0070 0.1994; 0.8358 0.2313 0.1865; 0.6733 0.1921 0.4266; 0.8411 0.4158 0.4732; 0.6674 0.9916 0.7368; 0.8333 0.2110 0.6805; 0.6808 0.1766 0.9408; 0.8599 0.3990 0.9501; 0.6591 0.4872 0.2105; 0.8244 0.7716 0.1997; 0.6400 0.6537 0.4522; 0.8440 0.9323 0.4294; 0.6631 0.4979 0.6917; 0.8528 0.7671 0.7081; 0.6662 0.6872 0.9749; 0.8518 0.9143 0.9504"}}, "run_times": ["one phase's search with PET-MAD, and its r²SCAN+rVV10 relaxations in our DFT code, 2 runs (96 atoms): 200 to 244 s each on 8 vCPUs (AMD EPYC).", "one phase's r²SCAN+rVV10 relaxations in our DFT code as a clamped film, with starts and steps from PET-MAD (96 atoms): 335 s on 8 vCPUs (Intel Xeon).", "one route's r²SCAN+rVV10 relaxations and elastic bands in our DFT code, with starts and steps from PET-MAD (96 atoms): 980 s on 8 vCPUs (AMD EPYC).", "r²SCAN+rVV10 single points in our DFT code, with a search for lower electronic states and Bader charges (96 atoms): 651 s on 8 vCPUs (AMD EPYC).", "the phases, bands and saddle relaxed again in r²SCAN, in our DFT code, with steps from PET-MAD (96 atoms): 778 s on 8 vCPUs (AMD EPYC).", "r²SCAN single points in our DFT code, with a search for lower electronic states (96 atoms): 554 s on 8 vCPUs (Intel Xeon).", "the phases, bands and saddle relaxed again in PBEsol, in our DFT code, with steps from PET-MAD (96 atoms): 643 s on 8 vCPUs (AMD EPYC).", "PBEsol single points in our DFT code, with a search for lower electronic states (96 atoms): 52 s on 8 vCPUs (AMD EPYC).", "the phases, bands and saddle relaxed again in LDA, in our DFT code, with steps from PET-MAD (96 atoms): 646 s on 8 vCPUs (AMD EPYC).", "LDA single points in our DFT code, with a search for lower electronic states (96 atoms): 243 s on 8 vCPUs (Intel Xeon).", "HSE06 single points in our DFT code, with a search for lower electronic states (96 atoms): 27 s on one H100."]}